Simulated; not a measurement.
{"step": "COOH* → CO* + OH*", "face": "D0₂₃-ZrAl₃(110)", "about": "Part of a network of reactions for the thermal atomic layer deposition of ZrAl3 on itself. The slab was cut from the crystal at rev-vdW-DF2's lattice (a = 4.007, c = 17.296 Å), and is 8.6 Å thick, with its lowest 57% of atoms held and Al outermost. In rev-vdW-DF2 it had the lowest surface energy of 26 endings of 5 low-index faces that aren't polar, each in its smallest cell, at chemical potentials midway between those of the film's equilibria with its two neighbouring solids. In rev-vdW-DF2's tests of this slab with Cl, CO and an adatom, a finer k-mesh than the energies' moved an energy of adsorption by up to 0.03 eV (1.9%), a wider cell (where the site was the same) by 0.01 eV (0.7%), and more held layers by 0.05 eV (3.6%), where the percentages are of those energies' mean size. The film is taken to be this form of the crystal, though it may grow in another, or be amorphous.", "method": "Plane-wave PAW DFT in our DFT code. rev-vdW-DF2 made the structures and vibrations, from starts that learned potentials proposed, and r²SCAN+rVV10, optB88-vdW and RPBE are single points on those structures. optB88-vdW is close kin to rev-vdW-DF2, so their agreement shows little, and RPBE has no dispersion, so it binds large fragments too weakly. A star marks what is adsorbed. Each fragment is alone in its cell on a clean face, where a film that grows is crowded and rough. Energies are electronic, with no zero-point energy unless they say so. The slab is Al66Zr18, with its lowest 48 atoms held, in a cell of 1.47 nm² by 25 Å, with a dipole correction. Its k-mesh is 2×2 shifted for structures and 3×3 shifted for energies, which are extrapolated from a Gaussian smearing of 0.2 eV. Each energy had a search for lower electronic states. rev-vdW-DF2's also tested for a magnet, and the other methods have spin only where it found one. Wavenumbers are with the slab held still, so by the reduced mass the stretch of a bond to one of its atoms is too low, by up to about half where that atom is much the lighter. Reactants and products are each at their lowest found, and apart, from runs that aren't among those timed here. Atoms count as bonded within 1.22 times the sum of their covalent radii plus 0.1 Å, and hollows of different stacking aren't told apart.", "search": "The learned potential PET-MAD began 18 scans and 40 guesses with the bonds half made, and refined the lowest, which it also tried at 24 other places. Another learned potential climbed from 32 copies of the lowest tops. DFT tried 4 of the lowest paths, and a lower one may exist. Moves between sites and conformers are taken to be faster than the step. One calculator jumped between all these structures, which is the likely cause of any warning on its trajectory's energy.", "known_errors": ["Against 15 barriers of small molecules on Ru, Rh, Ir and NiAl, derived from measurements (three are those of functionals that match molecular beams, one of them RPBE), the mean absolute error was 0.41 eV (46% of the mean size) in rev-vdW-DF2, 0.50 (55%) in r²SCAN+rVV10, 0.35 (39%) in optB88-vdW and 0.16 (18%) in RPBE. On average rev-vdW-DF2 put the 7 from the gas 0.56 eV (77%) too low, the 5 splittings on the surface 0.29 eV (31%) too low and the 3 recombinations 0.28 eV (22%) too high. In rev-vdW-DF2, 29 differences between them of over 0.2 eV (0.87 on average) were 58% off, and 86% had the right sign. So rev-vdW-DF2 missed our pass mark (0.2 eV and 25%, with differences under 50% off and 85% right in sign). RPBE met it. Trends between faces are barely tested. No measured case had a halogen, a precursor or a large ligand, or was on Mo or a silicide.", "A random 162 steps were searched again on PET-MAD alone, about three times as hard and from another seed. In rev-vdW-DF2 its top was over 0.1 eV lower (about 14% of a typical barrier) in 24, and that much higher in 11. Only 10 of the lower ones were converged saddles that lead to the products, and those were at most 0.5 eV lower.", "As a test of the program alone, VASP made r²SCAN+rVV10 single points on the same structures for 1099 steps of smaller fragments without spin. Its barriers differed from our DFT code's by a mean 0.004 eV (0.6% of their mean size), and by at most 0.03."], "outcome": "The top is a saddle that was converged on DFT's forces, with a negative curvature along its mode. DFT relaxations from its two sides gave the structures before and after it. Those could stop at 0.05 eV/Å, so either may be a shelf and no true minimum.", "top_above_the_reactants_eV": {"rev-vdW-DF2": 0.83, "r²SCAN+rVV10": 0.93, "optB88-vdW": 0.84, "RPBE": 1.05, "range": "0.22 eV, 24% of their mean size (0.10 eV without RPBE)"}, "reaction_energy_eV": {"rev-vdW-DF2": -0.83, "r²SCAN+rVV10": -0.79, "optB88-vdW": -0.83, "RPBE": -0.73, "range": "0.10 eV, 13% of their mean size (0.04 eV without RPBE)", "signs": "agree"}, "rates": {"about": "By transition-state theory, at kT/h over the highest in free energy of the top and the two sides, with no tunnelling, diffusion or count of equivalent paths. Where two fragments meet, a constant is per site, and is to be multiplied by both coverages. The adsorbate's atoms vibrate harmonically on a rigid slab, with imaginary modes and those under 50 cm⁻¹ raised to that, which understates the entropy of what is loosely bound.", "°C": [200, 300, 400], "forward": {"rev-vdW-DF2_zero_point_change_to_the_top_eV": -0.09, "rev-vdW-DF2_prefactor_over_the_top_at_300_°C_per_s": "4.3e+12", "log10_rate_constant_per_s": {"rev-vdW-DF2": [4.7, 6.2, 7.2], "r²SCAN+rVV10": [3.6, 5.2, 6.4], "optB88-vdW": [4.6, 6.1, 7.1], "RPBE": [2.3, 4.2, 5.5], "range": [2.4, 2.0, 1.7], "range_without_RPBE": [1.1, 1.0, 0.8]}}, "backward": {"rev-vdW-DF2_zero_point_change_to_the_top_eV": -0.02, "rev-vdW-DF2_prefactor_over_the_top_at_300_°C_per_s": "1.1e+12", "log10_rate_constant_per_s": {"rev-vdW-DF2": [-5.4, -2.4, -0.2], "r²SCAN+rVV10": [-6.1, -3.0, -0.7], "optB88-vdW": [-5.5, -2.5, -0.3], "RPBE": [-6.7, -3.4, -1.1], "range": [1.3, 1.0, 0.9], "range_without_RPBE": [0.7, 0.6, 0.5]}}}, "in_rev-vdW-DF2": {"apart": {"COOH*": "O to 1 Al; C to 1 Al", "CO*": "C to 1 Zr", "OH*": "O to 2 Al"}, "along_the_path": {"before": {"eV_against_the_top_on_the_structures_mesh": -0.09, "parting_C2–O3_Å": 1.47, "bonded": "O to 1 Al (×2); C to 1 Al and 1 Zr"}, "top": {"eV_against_the_top_on_the_structures_mesh": 0.0, "parting_C2–O3_Å": 1.78, "bonded": "O to 1 Al (×2); C to 1 Al and 1 Zr"}, "after": {"eV_against_the_top_on_the_structures_mesh": -0.8, "parting_C2–O3_Å": 2.91, "bonded": "O to 1 Al (×2); C to 2 Al and 1 Zr"}}, "at_the_top": {"bonds_to_the_slab_Å": {"O1–Al(s)": [1.98], "C2–Zr(s)": [2.27], "C2–Al(s)": [2.34], "O3–Al(s)": [1.88]}, "own_bonds_Å": {"O1–C2": 1.25, "C2–O3": 1.78, "O3–H4": 0.98}, "bader_charge_e": -1.51, "bader_charges_e": {"O1": -1.32, "C2": 0.44, "O3": -1.19, "H4": 0.55}, "work_function_eV": {"clean": 4.21, "with_it": 4.12}, "d_band_centre_of_the_bonded_atoms_when_clean_eV": 1.24, "largest_move_of_a_slab_atom_Å": 0.18, "wavenumbers_cm-1": "305i 122 131 233 292 396 436 542 618 854 1384 3562", "structure_Å": "O1 0.00 0.00 1.56; C2 -0.27 0.90 0.73; O3 -1.58 1.83 1.50; H4 -2.00 1.26 2.18; Al(s) 0.78 -1.10 0.11; Zr(s) 0.24 1.50 -1.40; Al(s) -2.40 2.11 -0.17"}}, "run_times": ["a search for a fragment's poses with the learned potential PET-MAD (88 atoms): 826 s on 16 vCPUs (Intel Xeon).", "a search for a step's saddles with the learned potential PET-MAD (88 atoms): 1,449 s on 16 vCPUs (AMD EPYC).", "rev-vdW-DF2 search for a saddle and its ends in our DFT code, with the learned potential PET-MAD choosing the steps, 2 runs (88 atoms): 366 to 534 s each on 16 vCPUs (AMD EPYC).", "rev-vdW-DF2 relaxation of a slab in our DFT code (84 atoms): 34 s on 16 vCPUs (Intel Xeon).", "rev-vdW-DF2 single point on a slab in our DFT code, with a search for lower electronic states, 3 runs (84 to 88 atoms): 63 to 335 s each on 16 vCPUs (AMD EPYC, Intel Xeon).", "r²SCAN+rVV10 single point on a slab in our DFT code, with a search for lower electronic states, 2 runs (84 to 88 atoms): 99 to 116 s each on 16 vCPUs (AMD EPYC).", "optB88-vdW single point on a slab in our DFT code, with a search for lower electronic states, 2 runs (84 to 88 atoms): 40 to 56 s each on 16 vCPUs (AMD EPYC).", "RPBE single point on a slab in our DFT code, with a search for lower electronic states, 2 runs (84 to 88 atoms): 31 to 36 s each on 16 vCPUs (AMD EPYC).", "searches for saddles and their ends with a learned potential, and not DFT (88 atoms): 10 s on one shared H100.", "rev-vdW-DF2 force constants of an adsorbate by finite differences in our DFT code (88 atoms): 358 s on 16 vCPUs (AMD EPYC)."]}